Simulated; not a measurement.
{"formula": "Rh5Sb", "space_group": "Cmmm", "property": "orbital make-up of the electronic states", "method": {"name": "r²SCAN, with Löwdin's projections of the states", "program": "our DFT code", "known_error": "In our tests on 61 crystals, our DFT code and VASP agreed within 0.05 eV on a centre and 1 point on a share nine times in ten, but another choice of orbitals often changes a share by 10 to 60% of itself, and typically moves a centre by 0.1 eV, or by 0.3 for an early metal's d and 0.7 for a metal's p."}, "notes": ["Our DFT code projects the states on free atoms' orbitals, made orthogonal by Löwdin's method, and our own script averages over energy, so counts and shares are approximate.", "A shell's centre is the mean energy of the middle 80% of its filled states, over all its element's atoms, and its marks are the means around their 10% and 90% points. Its count includes its share of the bonds, so a formally empty shell has one too.", "Energies are from the Fermi level, and states are counted down to −12 eV, or −17 for Sb 5s and Sb 5p. A shell may have gaps between its marks, so its centre is a mean and needn't be a level. Weight in a distant band can pull a mark far out, and the centre too.", "Densities of states are of both spins, and are converged to about 5%, except beside narrow peaks and in dips. Those at the Fermi level are averaged over about 0.1 eV, so beside a steep edge they take in its tail.", "The rest of the states lies in shells that aren't named, such as most elements' outer s, or in no orbital, as between the atoms. Most metals' empty p shells aren't projected on, so their neighbours' counts and shares take in part of that weight.", "These states are calculated without spin–orbit coupling, which would split Sb 5p."], "structure": {"cell": {"a": 3.901, "b": 11.52, "c": 3.908}, "sites": [["Rh", "2a", 0, 0, 0], ["Rh", "4i", 0, 0.329, 0], ["Rh", "4j", 0, 0.1671, 0.5], ["Sb", "2c", 0.5, 0, 0.5]], "relaxed_in": "r²SCAN", "starting_structure": "a calculated one from the Alexandria database"}, "values": {"filled_shells": {"Rh 4d": {"electrons_per_atom": 8.3, "centre_eV": -2.79, "lower_mark_eV": -5.2, "upper_mark_eV": -0.6}, "Sb 5s": {"electrons_per_atom": 1.5, "centre_eV": -10.93, "lower_mark_eV": -11.9, "upper_mark_eV": -4.8}, "Sb 5p": {"electrons_per_atom": 3.1, "centre_eV": -5.25, "lower_mark_eV": -6.8, "upper_mark_eV": -2.0}}, "states_at_the_fermi_level_per_eV_per_atom": 1.07, "mean_states_per_eV_per_atom_in_ranges_from_the_fermi_level": {"−1.5 to 0 eV": 1.36, "−0.3 to 0 eV": 1.1, "0 to 0.3 eV": 0.88, "0 to 1.5 eV": 0.73}, "shares_at_the_fermi_level_percent": {"Rh 4d": 92, "Sb 5p": 2, "Sb 5s": 1, "the rest": 5}, "states_at_the_fermi_level_per_eV_per_atom_of_its_element": {"Rh 4d": 1.18, "Sb 5s": 0.064, "Sb 5p": 0.11}}, "ground_state": {"method": "r²SCAN", "program": "our DFT code", "energy_above_hull_meV_per_atom": 56, "magnetic_order": "none"}, "notes_on_the_results": {"notes": ["Within 1.5 eV of the Fermi level the density of states, per eV and atom and averaged over about 0.1 eV, is highest (1.72) at −1.25 eV. Within 1.5 eV of the Fermi level it is lowest (0.31) at +1.40 eV."]}, "run_times": {"this_property": ["Our DFT code, r²SCAN single point with density of states (6 atoms, 900 k-points, 5,508-point k-mesh for the density of states): 25 s on 16 vCPUs (AMD EPYC)."]}}